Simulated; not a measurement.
{"material": "Fm-3m BaF₂(111) on Fm-3m TiC(100)", "what": "A dielectric film's permittivity, and the inverse capacitance of its ideal interface, calculated in r²SCAN+rVV10", "check_against_measurements": "The interface capacitance from this method failed its check against measurements, so it is only an ideal, abrupt interface's and shouldn't be taken for a real device's. On six measured capacitors it did worse than guessing, being about 60 m²/F too low for two of amorphous Al₂O₃, for which sapphire stood in, and from 7 too low to 9 too high for the others. The permittivities were far better than guessing, but also missed the bars that were set beforehand: the static one through a few crystals with soft modes, and the electronic one narrowly.", "cell": {"method": "Both lattices are from r²SCAN+rVV10 in VASP, and the electrode is strained to fit the film. This is the pair's smallest fit, whose faces needn't be those that would grow. The learned potential PET-MAD, with D3's dispersion, relaxed 32 placings and chose the endings and how the two lie. r²SCAN+rVV10 in our DFT code then relaxed the stack to 0.01 eV/Å, within any symmetry that it nearly had, and with the electrode's last 3 Å held where that potential left it. The DFT runs have no spin. It wasn't searched for unstable modes, and nothing tests whether the two would react.", "film": {"bulk_lattice_lengths_A": [6.155, 6.155, 6.155], "atoms": 54, "thickness_between_outer_atoms_A": 19.8, "plane_at_the_interface_before_relaxing": "3 F"}, "electrode": {"bulk_lattice_lengths_A": [4.326, 4.326, 4.326], "atoms": 50, "thickness_between_outer_atoms_A": 8.6, "plane_at_the_interface_before_relaxing": "5 Ti and 5 C", "strain_in_the_plane": "+4.6% and +0.6%"}, "shortest_distance_across": "2.01 Å, from the electrode's Ti to the film's F"}, "definitions": "The permittivity is along the film's normal. For a film of thickness t, 1/C per area is t/(ε ε₀) plus this one interface's inverse capacitance, and a capacitor's other interface adds its own. t counts from where the film would begin if all its atoms had the density of its middle, and each Å by which that plane is moved into the film adds 11.29/ε m²/F. A negative value only means that the film acts thinner than t. The added oxide thickness is the same quantity in Å of SiO₂. The electrode's imperfect screening is included. A small part of that, the Fermi level's rise within its bands, was worked out from its levels outside the program. Here t counts from 1.39 Å above the electrode's highest atom. Our DFT code's own output counts t from the input's dielectric_boundary, midway between the two sides, and lacks that small part, so it prints another value.", "with_relaxed_ions": {"method": "r²SCAN+rVV10, on 6×3 k-points with 0.15 eV of Gaussian smearing. A charged sheet over the film draws in 3×10¹² electrons per cm², and the values come from a straight line through the potential's change in the film. The ions relax in its field, at 0 K, with the film free along its normal and in shear but clamped in its plane. Constant forces cancel those that the first relaxation left.", "program": "Our DFT code (PAW, 500 eV)", "known_error": "The permittivity was a median of 4% from measurements at room temperature, on 39 crystals, but four of the five measured above 30 came out 18 to 110% too high. The inverse capacitance failed its check, and in trials on about 40 stacks a thicker film, a tighter relaxation or an electrode's finer k-mesh moved it by up to 0.8 m²/F, but for one that then fell into another structure.", "errors_from_the_lines_bend_and_any_leak_alone": {"permittivity": 0.07, "inverse_capacitance_m2_per_F": 0.2}, "static_permittivity": 7.44, "inverse_interface_capacitance_m2_per_F": 0.2, "added_oxide_thickness_A": 0.1}, "with_frozen_ions": {"method": "r²SCAN+rVV10, on 6×3 k-points with 0.15 eV of Gaussian smearing. A charged sheet over the film draws in 3×10¹² electrons per cm², and the values come from a straight line through the potential's change in the film. The ions are frozen.", "program": "Our DFT code (PAW, 500 eV)", "known_error": "The permittivity was 5% too high on average, against 36 measured crystals. This inverse capacitance wasn't compared with measurements. A k-mesh twice as fine moved it by up to 0.3 m²/F on ten electrodes. VASP repeated it within 0.5 on five of the six stacks that had a value in both codes.", "errors_from_the_lines_bend_and_any_leak_alone": {"permittivity": 0.001, "inverse_capacitance_m2_per_F": 0.03}, "electronic_permittivity": 2.3, "inverse_interface_capacitance_m2_per_F": 1.8, "added_oxide_thickness_A": 0.6}, "bulk_crystal": {"method": "The dielectric response of the film's bulk crystal in r²SCAN+rVV10, along the film's normal, at 0 K and in a fixed cell", "program": "our DFT code", "known_error": "Against measurements, the electronic value was 5% too high on average (41 crystals). The static one was a median of 5% off (43), but up to 60% too high where a mode is soft, and over three times too high in rutile.", "pressure_at_this_lattice_GPa": 0.2, "static_permittivity": 7.33, "electronic_permittivity": 2.3}, "structure": {"about": "As relaxed above. The first 54 atoms are the film's.", "cell_in_the_plane_A": [[4.352, 0.0], [-2.176, 11.308]], "symbols": "F Ba F F Ba F F Ba F F Ba F F Ba F F Ba F F Ba F F Ba F F Ba F F Ba F F Ba F F Ba F F Ba F F Ba F F Ba F F Ba F F Ba F F Ba F Ti C Ti C Ti C Ti C Ti C Ti C Ti C Ti C Ti C Ti C Ti C Ti C Ti C Ti C Ti C Ti C Ti C Ti C Ti C Ti C Ti C Ti C Ti C Ti C Ti C", "positions_A": "-2.17 11.26 36.38; 2.18 1.20 35.58; 0.00 2.46 34.67; 2.18 1.20 32.94; 0.00 2.46 32.03; 0.00 -0.05 31.13; 0.00 2.46 29.36; 0.00 -0.05 28.46; 2.18 1.20 27.55; 0.00 -0.05 25.78; 2.18 1.19 24.87; 0.00 2.45 24.00; 2.18 1.17 22.18; 0.00 2.47 21.33; 2.18 11.26 20.24; 0.00 2.50 18.71; 0.00 0.19 17.61; 2.18 1.49 16.87; 2.18 3.72 36.38; 0.00 4.98 35.57; 2.18 6.23 34.66; 0.00 4.98 32.94; 2.18 6.23 32.02; 2.18 3.72 31.14; 2.18 6.23 29.35; 2.18 3.71 28.47; 0.00 4.97 27.60; 2.18 3.69 25.81; 0.00 4.97 24.95; 2.18 6.24 24.11; 0.00 4.97 22.30; 2.18 6.25 21.47; 2.18 3.73 20.51; 2.18 6.27 18.98; 2.18 3.86 17.80; 0.00 4.64 16.72; 0.00 7.49 36.38; 2.18 8.74 35.57; 0.00 10.00 34.66; 2.18 8.74 32.94; 0.00 10.00 32.02; 0.00 7.49 31.13; 0.00 10.01 29.35; 0.00 7.50 28.45; 2.18 8.76 27.56; 0.00 7.51 25.79; 2.18 8.77 24.88; 0.00 10.00 23.92; 2.18 8.81 22.19; 0.00 10.00 21.20; 0.00 7.49 20.44; 0.00 9.91 18.36; 0.00 7.26 17.73; 2.18 6.48 16.57; 0.00 8.75 6.09; 2.18 8.76 6.00; 2.18 8.76 8.15; 0.00 8.75 8.14; 0.00 8.75 10.27; 2.18 8.75 10.27; 2.18 8.74 12.36; 0.00 8.76 12.39; 0.00 8.80 14.40; 2.18 8.80 14.56; 2.18 1.97 6.09; 0.00 1.97 6.00; 0.00 1.97 8.15; 2.18 1.97 8.14; 2.18 1.99 10.30; 0.00 1.98 10.29; 0.00 1.99 12.43; 2.18 1.96 12.45; 2.18 1.91 14.57; 0.00 1.92 14.61; 2.18 11.02 6.09; 0.00 11.02 6.00; 0.00 11.02 8.15; 2.18 11.02 8.14; 2.18 11.03 10.26; 0.00 11.02 10.27; 0.00 11.04 12.37; 2.18 11.02 12.39; 2.18 10.98 14.37; 0.00 10.98 14.54; 2.18 6.49 6.09; 0.00 6.49 6.00; 0.00 6.50 8.15; 2.18 6.49 8.14; 2.18 6.47 10.30; 0.00 6.48 10.28; 0.00 6.48 12.45; 2.18 6.49 12.44; 2.18 6.59 14.56; 0.00 6.62 14.55; 0.00 4.23 6.09; 2.18 4.23 6.00; 2.18 4.23 8.15; 0.00 4.23 8.14; 0.00 4.23 10.30; 2.18 4.23 10.29; 2.18 4.23 12.48; 0.00 4.23 12.49; 0.00 4.19 14.61; 2.18 4.14 14.61"}, "notes_on_the_results": {"warnings": ["At the interface, 1 F of the film's atoms lost at least half of their bonds within it."]}, "run_times": ["structure search with the learned potential PET-MAD and D3 (104 atoms): 144 s on 16 vCPUs (AMD EPYC).", "r²SCAN+rVV10 relaxation of the stack in our DFT code (104 atoms): 374 s on 16 vCPUs (AMD EPYC).", "r²SCAN+rVV10 gating of the stack with frozen ions in our DFT code (104 atoms): 578 s on 16 vCPUs (AMD EPYC).", "r²SCAN+rVV10 gating of the stack with relaxed ions in our DFT code (104 atoms): 1,140 s on 32 vCPUs (AMD EPYC).", "r²SCAN+rVV10 dielectric response of the bulk crystal in our DFT code (3 atoms): 16 s on 16 vCPUs (AMD EPYC)."]}